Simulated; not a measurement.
{"formula": "Tl2Ba2S3", "space_group": "C2/m", "property": "effective masses", "method": {"name": "r²SCAN+rVV10 without spin–orbit coupling or phonons, as the bare bands' conductivity masses, averaged over each edge's carriers at 300 K", "program": "The DFT code and BoltzTraP2 26.3.1", "known_error": "In our tests against HSE06 with spin–orbit coupling, r²SCAN's mean masses were 8% off for the electrons of 12 semiconductors and 13% off for the holes of nine, which were mostly too light."}, "notes": ["A carrier's mass is the harmonic mean over directions.", "The distance to the next band is the least at one k-point, among the states within 0.1 eV of the edge.", "Spin–orbit coupling on its heavy atoms can change the masses markedly.", "Coordinates of k are in the reciprocal axes of the conventional cell.", "The remaining notes are on the crystal's structure and ground state.", "The gap in r²SCAN+rVV10 is typically 20 to 30% too narrow, by our tests."], "structure": {"cell": {"a": 15.033, "b": 4.463, "c": 6.356, "beta": 94.03}, "sites": [["Tl", "4i", 0.0997, 0, 0.6339], ["Ba", "4i", 0.3579, 0, 0.8096], ["S", "2a", 0, 0, 0], ["S", "4i", 0.2878, 0, 0.2547]], "relaxed_in": "r²SCAN+rVV10", "starting_structure": "a calculated one from the Alexandria database"}, "values": {"electron_mass_mₑ": 0.72, "electron_masses_by_direction_mₑ": {"along b": 0.42, "at 8° from a": 0.97, "at 8° from the normal to the ab plane": 1.4}, "electron_density_of_states_mass_mₑ": 0.78, "effective_density_of_conduction_states_at_300_K_per_cm3": 1.7e+19, "conduction_bottom_at": "zone-boundary point k = (1, 0, 0)", "distance_to_the_next_conduction_band_eV": 0.64, "hole_mass_mₑ": 0.58, "hole_masses_by_direction_mₑ": {"at 11° from the normal to the bc plane": 0.36, "along b": 0.53, "at 11° from c": 2.1}, "hole_density_of_states_mass_mₑ": 0.67, "effective_density_of_valence_states_at_300_K_per_cm3": 1.4e+19, "valence_top_at": "Γ", "distance_to_the_next_valence_band_eV": 0.74}, "ground_state": {"method": "r²SCAN+rVV10", "program": "dft", "energy_above_hull_meV_per_atom": 75, "magnetic_order": "none"}, "run_times": {"this_property": ["r²SCAN+rVV10 single point with band energies, 2 runs (7 atoms, 50 k-points): 5 s (bands at 13 k-points) and 9 s (bands at 69 k-points) on 4 vCPUs (AMD EPYC).", "r²SCAN+rVV10 single point with band energies, 4 runs (7 atoms, 50 k-points): from 5 s to 18 s (both of those: bands at 320 k-points) on 16 vCPUs, summing to 45 s.", "BoltzTraP2, band interpolation and Boltzmann transport (7 atoms, 2 bands, 602 irreducible k-points): 33 s on 4 vCPUs (AMD EPYC).", "Together these used 15 vCPU-minutes."]}}